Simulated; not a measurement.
{"series": "Wet etching by HF, with 4 further water molecules: Si–OSiH₃, with OH or CH₃ on the centre", "what_changes": "the number of CH₃ groups on the centre", "about": "These values are gathered from the members' own records, and the series may have further members that aren't given here. A pair of members is compared in the methods that have both. The methods disagree on it if two put it in opposite orders, each by more than any stated margin, and it's otherwise too close to tell if one is within that margin. Signs are counted likewise. A percentage is null where the mean size is within the margin. Agreement between methods doesn't show that they're right.", "quantities": [{"quantity": "the free-energy barrier at 25 °C, in kJ/mol, as the largest rise from the separate reactants, their complex or an intermediate", "methods_and_checks": ["Each cluster is a free molecule, whose name gives the bond that breaks after a dash, or as atoms 1 and 2 of its SMILES, and one step's rate isn't a film's etch rate. The functionals' values are def2-TZVPD single points by PySCF 2.15.1, in SMD water unless another continuum is named, on B3LYP-D4's structures, which a learned potential proposed, and with B3LYP-D4's vibrations. Any CCSD(T) is Psi4 1.11's DLPNO, with MP2's correction to the basis limit and ωB97M-V's solvation. The separate reactants are the cluster alone, and the etchant with its waters, each at 1 mol/L but for water, which is pure. Every method's barrier is along the path whose top is the lowest found by ωB97M-V, though it may start from a minimum beside that path, and every method's highest free energy is on that same path, which needn't be the lowest by the other methods. These calculations missed their check against measurements. ωB97M-V's barriers are 13 kJ/mol (17%) off on average for molecules in water, and order 49 of 53 clearly different pairs rightly, but its differences are about as far off as the measured ones are large. Against films' etch rates it's 27 kJ/mol (30%) off for Si, Ge and their compounds, and 44 (54%) too low for metals' oxides. It orders only 24 of 35 clear pairs of films rightly, and wrongly makes nitride faster than silica in dilute HF, and Ge slower than Si in H₂O₂."], "members": [{"member": "Si(OH)₃–OSiH₃", "note": "Associative.", "ωB97M-V": 58.1, "PBE0-D3(BJ)": 56.9, "r²SCAN-D4": 48.5, "LC-ωPBE-D3(BJ)": 60.3, "ωB97M-V in C-PCM": 69.6}, {"member": "Si(CH₃)(OH)₂–OSiH₃", "note": "Associative.", "ωB97M-V": 66.7, "PBE0-D3(BJ)": 68.1, "r²SCAN-D4": 59.4, "LC-ωPBE-D3(BJ)": 71.2, "ωB97M-V in C-PCM": 70.9}], "agreement": {"margin": 4.0, "all methods": {"on_each_member's_sign": {"agree": 2, "disagree": 0}, "on_each_pair's_order": {"agree": 0, "disagree": 0, "too_close_to_tell": 1}}, "PBE0-D3(BJ) against ωB97M-V": {"on_each_member's_sign": {"agree": 2, "disagree": 0}, "on_each_pair's_order": {"agree": 1, "disagree": 0}, "mean_difference": 0.1, "mean_absolute_difference_as_percent_of_the_mean_size": 2.1, "mean_absolute_difference_in_changes_between_members_as_percent_of_their_mean_size": 30.2}, "r²SCAN-D4 against ωB97M-V": {"on_each_member's_sign": {"agree": 2, "disagree": 0}, "on_each_pair's_order": {"agree": 1, "disagree": 0}, "mean_difference": -8.45, "mean_absolute_difference_as_percent_of_the_mean_size": 13.5, "mean_absolute_difference_in_changes_between_members_as_percent_of_their_mean_size": 26.7}, "LC-ωPBE-D3(BJ) against ωB97M-V": {"on_each_member's_sign": {"agree": 2, "disagree": 0}, "on_each_pair's_order": {"agree": 1, "disagree": 0}, "mean_difference": 3.35, "mean_absolute_difference_as_percent_of_the_mean_size": 5.4, "mean_absolute_difference_in_changes_between_members_as_percent_of_their_mean_size": 26.7}, "ωB97M-V in C-PCM against ωB97M-V": {"on_each_member's_sign": {"agree": 2, "disagree": 0}, "on_each_pair's_order": {"agree": 0, "disagree": 0, "too_close_to_tell": 1}, "mean_difference": 7.85, "mean_absolute_difference_as_percent_of_the_mean_size": 12.6, "mean_absolute_difference_in_changes_between_members_as_percent_of_their_mean_size": 84.9}}}, {"quantity": "the path's highest free energy above the separate reactants at 25 °C, in kJ/mol", "methods_and_checks": ["Each cluster is a free molecule, whose name gives the bond that breaks after a dash, or as atoms 1 and 2 of its SMILES, and one step's rate isn't a film's etch rate. The functionals' values are def2-TZVPD single points by PySCF 2.15.1, in SMD water unless another continuum is named, on B3LYP-D4's structures, which a learned potential proposed, and with B3LYP-D4's vibrations. Any CCSD(T) is Psi4 1.11's DLPNO, with MP2's correction to the basis limit and ωB97M-V's solvation. The separate reactants are the cluster alone, and the etchant with its waters, each at 1 mol/L but for water, which is pure. Every method's barrier is along the path whose top is the lowest found by ωB97M-V, though it may start from a minimum beside that path, and every method's highest free energy is on that same path, which needn't be the lowest by the other methods. These calculations missed their check against measurements. ωB97M-V's barriers are 13 kJ/mol (17%) off on average for molecules in water, and order 49 of 53 clearly different pairs rightly, but its differences are about as far off as the measured ones are large. Against films' etch rates it's 27 kJ/mol (30%) off for Si, Ge and their compounds, and 44 (54%) too low for metals' oxides. It orders only 24 of 35 clear pairs of films rightly, and wrongly makes nitride faster than silica in dilute HF, and Ge slower than Si in H₂O₂."], "members": [{"member": "Si(OH)₃–OSiH₃", "ωB97M-V": 58.1, "PBE0-D3(BJ)": 56.9, "r²SCAN-D4": 48.5, "LC-ωPBE-D3(BJ)": 60.3, "ωB97M-V in C-PCM": 69.6}, {"member": "Si(CH₃)(OH)₂–OSiH₃", "ωB97M-V": 66.7, "PBE0-D3(BJ)": 68.1, "r²SCAN-D4": 59.4, "LC-ωPBE-D3(BJ)": 71.2, "ωB97M-V in C-PCM": 70.9}], "agreement": {"margin": 4.0, "all methods": {"on_each_member's_sign": {"agree": 2, "disagree": 0}, "on_each_pair's_order": {"agree": 0, "disagree": 0, "too_close_to_tell": 1}}, "PBE0-D3(BJ) against ωB97M-V": {"on_each_member's_sign": {"agree": 2, "disagree": 0}, "on_each_pair's_order": {"agree": 1, "disagree": 0}, "mean_difference": 0.1, "mean_absolute_difference_as_percent_of_the_mean_size": 2.1, "mean_absolute_difference_in_changes_between_members_as_percent_of_their_mean_size": 30.2}, "r²SCAN-D4 against ωB97M-V": {"on_each_member's_sign": {"agree": 2, "disagree": 0}, "on_each_pair's_order": {"agree": 1, "disagree": 0}, "mean_difference": -8.45, "mean_absolute_difference_as_percent_of_the_mean_size": 13.5, "mean_absolute_difference_in_changes_between_members_as_percent_of_their_mean_size": 26.7}, "LC-ωPBE-D3(BJ) against ωB97M-V": {"on_each_member's_sign": {"agree": 2, "disagree": 0}, "on_each_pair's_order": {"agree": 1, "disagree": 0}, "mean_difference": 3.35, "mean_absolute_difference_as_percent_of_the_mean_size": 5.4, "mean_absolute_difference_in_changes_between_members_as_percent_of_their_mean_size": 26.7}, "ωB97M-V in C-PCM against ωB97M-V": {"on_each_member's_sign": {"agree": 2, "disagree": 0}, "on_each_pair's_order": {"agree": 0, "disagree": 0, "too_close_to_tell": 1}, "mean_difference": 7.85, "mean_absolute_difference_as_percent_of_the_mean_size": 12.6, "mean_absolute_difference_in_changes_between_members_as_percent_of_their_mean_size": 84.9}}}, {"quantity": "the free energy of the whole reaction with the neutral reagent, between separate molecules with no explicit water at 25 °C, in kJ/mol", "methods_and_checks": ["Each cluster is a free molecule, whose name gives the bond that breaks after a dash, or as atoms 1 and 2 of its SMILES, and one step's rate isn't a film's etch rate. The functionals' values are def2-TZVPD single points by PySCF 2.15.1, in SMD water unless another continuum is named, on B3LYP-D4's structures, which a learned potential proposed, and with B3LYP-D4's vibrations. Any CCSD(T) is Psi4 1.11's DLPNO, with MP2's correction to the basis limit and ωB97M-V's solvation. The separate reactants are the cluster alone, and the etchant with its waters, each at 1 mol/L but for water, which is pure.", "Against eight measured equilibria, ωB97M-V's net reactions are 28 kJ/mol (109%) too favourable for the four in which HF replaces a borate's OH, and 6 (47%) off on average for the rest.", "Against the NBS tables (Wagman et al., J. Phys. Chem. Ref. Data 11, Suppl. 2, 1982), ωB97M-V in SMD hydrates a lone HF 14 kJ/mol (43%) too weakly, and a water 4 kJ/mol (16%) too strongly, which by itself makes the side with HF too high."], "members": [{"member": "Si(OH)₃–OSiH₃", "ωB97M-V": -29.5, "PBE0-D3(BJ)": -27.8, "r²SCAN-D4": -32.4, "LC-ωPBE-D3(BJ)": -26.5, "CCSD(T)": -28.0, "ωB97M-V in C-PCM": -26.4}, {"member": "Si(CH₃)(OH)₂–OSiH₃", "ωB97M-V": -34.7, "PBE0-D3(BJ)": -32.7, "r²SCAN-D4": -36.9, "LC-ωPBE-D3(BJ)": -32.0, "CCSD(T)": -32.4, "ωB97M-V in C-PCM": -31.3}], "agreement": {"margin": 4.0, "all methods": {"on_each_member's_sign": {"agree": 2, "disagree": 0}, "on_each_pair's_order": {"agree": 1, "disagree": 0}}, "PBE0-D3(BJ) against ωB97M-V": {"on_each_member's_sign": {"agree": 2, "disagree": 0}, "on_each_pair's_order": {"agree": 1, "disagree": 0}, "mean_difference": 1.85, "mean_absolute_difference_as_percent_of_the_mean_size": 5.8, "mean_absolute_difference_in_changes_between_members_as_percent_of_their_mean_size": 5.8}, "r²SCAN-D4 against ωB97M-V": {"on_each_member's_sign": {"agree": 2, "disagree": 0}, "on_each_pair's_order": {"agree": 1, "disagree": 0}, "mean_difference": -2.55, "mean_absolute_difference_as_percent_of_the_mean_size": 7.9, "mean_absolute_difference_in_changes_between_members_as_percent_of_their_mean_size": 13.5}, "LC-ωPBE-D3(BJ) against ωB97M-V": {"on_each_member's_sign": {"agree": 2, "disagree": 0}, "on_each_pair's_order": {"agree": 1, "disagree": 0}, "mean_difference": 2.85, "mean_absolute_difference_as_percent_of_the_mean_size": 8.9, "mean_absolute_difference_in_changes_between_members_as_percent_of_their_mean_size": 5.8}, "CCSD(T) against ωB97M-V": {"on_each_member's_sign": {"agree": 2, "disagree": 0}, "on_each_pair's_order": {"agree": 1, "disagree": 0}, "mean_difference": 1.9, "mean_absolute_difference_as_percent_of_the_mean_size": 5.9, "mean_absolute_difference_in_changes_between_members_as_percent_of_their_mean_size": 15.4}, "ωB97M-V in C-PCM against ωB97M-V": {"on_each_member's_sign": {"agree": 2, "disagree": 0}, "on_each_pair's_order": {"agree": 1, "disagree": 0}, "mean_difference": 3.25, "mean_absolute_difference_as_percent_of_the_mean_size": 10.1, "mean_absolute_difference_in_changes_between_members_as_percent_of_their_mean_size": 5.8}}}]}